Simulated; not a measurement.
{"formula": "CaPt3Ga4", "space_group": "P4/mmm", "property": "optical response and colour of a metal", "method": {"name": "r²SCAN", "program": "dft", "known_error": "In our tests on 21 metals, its reflectance near 633 nm missed the measured one by 4 percentage points in the median, but by 19 to 28 in copper, TiN and AuAl₂, and in an earlier test by 38 in VN."}, "notes": ["The spectrum is that of independent particles, without local fields or spin–orbit coupling. The free electrons' damping isn't calculated, but taken as 0.1 eV. The transitions between bands are smeared by 0.1 eV, and their lifetimes, which would smooth peaks and dips, are left out.", "A reflectance is a flat surface's at normal incidence, and the colour is that of its mirror reflection in daylight. They and ε are means over polarisations. The film is free-standing and has that mean ε, and the sunlight is AM1.5G. The sphere is far smaller than the wavelength, and a value for a range is a mean over photon energy.", "The lowest plasmon is taken as the first energy at which ε₁ rises through zero with an ε₂ under 2, or under 5 if that zero is sharp. The strongest peak of energy loss can lie far higher. Over 8 eV ε₁ often grazes zero, so the plasmon can be many eV wide, and another zero could have counted. Its energy hasn't been tested against measurement."], "structure": {"cell": {"a": 4.175, "c": 8.474}, "sites": [["Ca", "1a", 0, 0, 0], ["Pt", "1b", 0, 0, 0.5], ["Pt", "2h", 0.5, 0.5, 0.1575], ["Ga", "4i", 0, 0.5, 0.3235]], "relaxed_in": "r²SCAN", "starting_structure": "a calculated one from the Alexandria database"}, "values": {"unscreened_plasma_energy_of_free_electrons_eV": 6.08, "least_unscreened_plasma_energy_over_polarisations_eV": 5.35, "polarisation_of_plasmon_and_onset": "across c", "lowest_plasmon_eV": 14.42, "interband_onset_eV": null, "reflectance_percent": {"450 nm": 48, "550 nm": 66, "633 nm": 75, "650 nm": 77}, "permittivity_at_633_nm": {"ε1": -13, "ε2": 8.7}, "interband_ε2": {"0.5 eV": 91, "0.75 eV": 60, "1 eV": 47, "1.25 eV": 24, "1.5 eV": 15, "2 eV": 8.1, "3 eV": 7.6, "5 eV": 5.7}, "plasmonic_quality_−ε1/ε2_at_633_nm": 1.5, "colour_CIELAB": {"L*": 85, "a*": 0, "b*": 17, "C*": 17}, "sunlight_absorbed_by_an_opaque_piece_percent": 26, "daylight_through_a_10_nm_film_percent": 42, "width_of_hyperbolic_range_eV": 0.0, "absorption_of_a_small_sphere_in_water_um2_per_um3": {"400 to 700 nm": 29, "700 to 1350 nm": 2.5}, "mean_interband_ε2_from_800_to_2500_nm": 44}, "ground_state": {"method": "r²SCAN", "program": "dft", "energy_above_hull_meV_per_atom": 45, "magnetic_order": "none"}, "notes_on_the_results": {"notes": ["The free electrons' plasma energy is 6.08 eV (6.4 across c and 5.3 along c). The plasmon is given for light polarised across c, where the crystal conducts best. That polarisation's ε₁ first rises through zero at 6.80 eV, but with an ε₂ of 3.8 that is too damped to count as a plasmon. With such a loss a zero counts only if its width is under a fifth of its energy, and this one's width is 2.31 eV. The lowest zero that is sharp, or has little loss, is the plasmon at 14.42 eV.", "Up to 8 eV, the mean ε₂ of the transitions between bands has a local peak of 8.0 at 4.1 eV. For light polarised across c, the ε₂ of the transitions between bands is already over 1 at 0.3 eV, the lowest energy that is looked at, so no onset is given. A clear window, in which it stays under 1 just above the plasmon, is looked for only where the plasmon lies under 5 eV.", "At 633 nm, depending on the polarisation, it reflects 73% across c and 80% along c, a contrast of 6 points by the unrounded values.", "Between 0.5 and 5 eV, a small sphere of it in water absorbs with its most prominent peak at 2.78 eV, where its cross-section for each volume is 45 μm² per μm³ and ε is −4.1 + 5.2i for the polarisation that absorbs most. By 5 eV that cross-section has risen further, to 82. The sphere's plasmon needs ε₁ near −3.5 and a small ε₂.", "From 7.63 eV to 7.98 eV, ε₁ is negative for one polarisation and positive for another, and that is the widest of several such stretches. But to count as hyperbolic it has to be larger in size than ε₂ in both, and no such range is 0.05 eV wide. Within that stretch it comes nearest at 7.80 eV, where ε is −0.87 + 5.5i across c and 0.87 + 5.5i along c."]}, "run_times": {"this_property": ["r²SCAN single point with independent-particle optics (8 atoms, 432 k-points, 126 bands, k·p interpolation between the k-points): 77 s on 4 vCPUs (AMD EPYC)."]}}